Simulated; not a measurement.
{"formula": "TaPo2Cl6", "space_group": "P-1", "property": "electric field gradients and quadrupole couplings", "method": {"name": "r²SCAN+rVV10", "program": "dft", "known_error": "In our tests on 74 crystals, 83 quadrupole couplings of various elements lay typically 10% from the measured ones, and within 25% four times in five, though small ones can be far off."}, "notes": ["The gradients are for atoms at rest. Vzz is the tensor's principal value of largest size. A coupling is the size of eQVzz/h, for the isotope's tabulated quadrupole moment Q (Stone, IAEA, INDC(NDS)-0833, 2021). A site's number counts its element's sites in the structure's order.", "Spin–orbit coupling is left out, which can move the gradients at and beside Ta and Po. In our tests it moved some heavy elements' by next to nothing, and Bi's in Bi₂Se₃ by over half.", "We haven't compared a gradient at Po1 and Po2 with measurement, so the known error doesn't cover it.", "The remaining notes are on the crystal's structure and ground state.", "Nearly all the compounds of Po from which the hull is built are copies of like elements' compounds, so a missing competing phase is likelier than usual.", "The ground state's two gaps alone don't show whether spin–orbit coupling has inverted the bands.", "Without spin–orbit coupling, the gap in r²SCAN+rVV10 of a compound of Pb, Bi or Po can be far wider than the real one, as it is in PbTe and Bi₂Te₃."], "caution": "The crystal's structure or ground state is in some doubt; see the notes after the results.", "structure": {"cell": {"a": 6.299, "b": 7.734, "c": 11.196, "alpha": 78.3, "beta": 76.75, "gamma": 92.22}, "sites": [["Ta", "2i", 0.2092, 0.1705, 0.1867], ["Po", "2i", 0.2391, 0.652, 0.5009], ["Po", "2i", 0.3849, 0.4016, 0.6863], ["Cl", "2i", 0.0914, 0.4574, 0.2055], ["Cl", "2i", 0.1536, 0.9519, 0.7176], ["Cl", "2i", 0.13, 0.2061, -0.0093], ["Cl", "2i", 0.2699, 0.1349, 0.3926], ["Cl", "2i", 0.3208, 0.885, 0.1776], ["Cl", "2i", 0.4388, 0.6958, 0.9017]], "relaxed_in": "r²SCAN+rVV10", "starting_structure": "a guess, made by putting other elements into another crystal's structure, with its cell estimated from like compounds, by learned potentials and a fit to DFT's volumes"}, "values": {"sites": {"Ta": {"Vzz_1e21_V_per_m2": 9.88, "asymmetry": 0.8, "isotope": "181Ta", "quadrupole_coupling_size_MHz": 758, "highest_NQR_line_MHz": 151}, "Po1": {"Vzz_1e21_V_per_m2": -71.9, "asymmetry": 0.34}, "Po2": {"Vzz_1e21_V_per_m2": -127, "asymmetry": 0.27}, "Cl1": {"Vzz_1e21_V_per_m2": 9.46, "asymmetry": 0.22, "Vzz_axis": "towards a neighbouring Ta", "isotope": "35Cl", "quadrupole_coupling_size_MHz": 18.7, "highest_NQR_line_MHz": 9.42}, "Cl2": {"Vzz_1e21_V_per_m2": 7.74, "asymmetry": 0.48, "Vzz_axis": "towards a neighbouring Ta", "isotope": "35Cl", "quadrupole_coupling_size_MHz": 15.3, "highest_NQR_line_MHz": 7.93}, "Cl3": {"Vzz_1e21_V_per_m2": 8.15, "asymmetry": 0.18, "Vzz_axis": "towards a neighbouring Ta", "isotope": "35Cl", "quadrupole_coupling_size_MHz": 16.1, "highest_NQR_line_MHz": 8.1}, "Cl4": {"Vzz_1e21_V_per_m2": 8.06, "asymmetry": 0.37, "Vzz_axis": "towards a neighbouring Ta", "isotope": "35Cl", "quadrupole_coupling_size_MHz": 15.9, "highest_NQR_line_MHz": 8.14}, "Cl5": {"Vzz_1e21_V_per_m2": 9.16, "asymmetry": 0.25, "Vzz_axis": "towards a neighbouring Ta", "isotope": "35Cl", "quadrupole_coupling_size_MHz": 18.1, "highest_NQR_line_MHz": 9.14}, "Cl6": {"Vzz_1e21_V_per_m2": 6.61, "asymmetry": 0.28, "Vzz_axis": "towards a neighbouring Ta", "isotope": "35Cl", "quadrupole_coupling_size_MHz": 13.1, "highest_NQR_line_MHz": 6.62}}}, "ground_state": {"method": "r²SCAN+rVV10", "program": "dft", "energy_above_hull_meV_per_atom": 2, "magnetic_order": "none"}, "notes_on_the_results": {"notes": ["By Löwdin's projections, Cl1's p orbital along the axis of Vzz holds 1.70 electrons, and the two across it 1.86 each on average; Cl3's p orbital along the axis of Vzz holds 1.69 electrons, and the two across it 1.82 each on average; Cl5's p orbital along the axis of Vzz holds 1.69 electrons, and the two across it 1.84 each on average. These counts move charge from anions to cations, so they compare only between sites with like neighbours, and to about 0.03 electron. In our tests an imbalance of under 0.2 electron followed the gradient poorly.", "The remaining notes are on the crystal's structure and ground state.", "The crystal's relaxation moved far from the starting structure."]}, "run_times": {"this_property": ["r²SCAN+rVV10 single point with electric field gradients (18 atoms, 84 k-points): 23 s on 16 vCPUs (Intel Xeon).", "r²SCAN+rVV10 single point (18 atoms, 84 k-points): 43 s on 16 vCPUs (Intel Xeon).", "Together these used 18 vCPU-minutes."]}}